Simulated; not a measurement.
{"formula": "Cd2CP2O6Cl2·5H2O", "space_group": "P-1", "property": "refractive index and optical absorption", "method": {"name": "r²SCAN+rVV10 by independent particles, moved to HSE06's gap, without excitons, local fields, phonons or spin–orbit coupling", "program": "dft", "known_error": "In our tests on 54 crystals with direct gaps over 1.2 eV, it missed the refractive index measured below the gap by 3% on average, while Abbe numbers were about a quarter too high, and absorption near the edge was often only half the measured."}, "notes": ["Local fields would lower the index and the absorption most for light polarised perpendicular to its layers. In our tests on four layered semiconductors, that index less the one within the layers was 0.2 to 0.6 too high, so a large birefringence may be half the real one, and a small one many times too small or of the wrong sign.", "The remaining notes are on the crystal's structure and ground state.", "The gap in r²SCAN+rVV10 is typically 20 to 30% too narrow, by our tests."], "values": {"refractive_index_at_long_wavelengths": 1.64, "electronic_permittivity": 2.7, "refractive_index_at_589_nm": 1.66, "refractive_index_at_589_nm_by_polarisation": {"nearly perpendicular to the ac plane": 1.62, "nearly perpendicular to the ab plane": 1.66, "along a": 1.7}, "birefringence_at_long_wavelengths": 0.072, "birefringence_at_589_nm": 0.077, "abbe_number": 58, "onset_of_direct_absorption_at_1_per_μm_eV": 6.14, "onset_above_band_gap_eV": 0.49, "onset_of_direct_absorption_at_10_per_μm_eV": 7.02, "direct_absorption_at_589_nm_per_μm": 0, "efficiency_of_an_ideal_solar_cell_0.5_μm_thick_by_direct_absorption_percent": 0.0}, "structure": {"cell": {"a": 5.639, "b": 9.442, "c": 12.225, "alpha": 77.09, "beta": 82.26, "gamma": 74.2}, "sites": [["Cd", "2i", 0.1321, 0.079, 0.2514], ["Cd", "2i", 0.2594, 0.3931, 0.9234], ["H", "2i", 0.0642, 0.8267, 0.963], ["H", "2i", 0.1267, 0.175, 0.6141], ["H", "2i", 0.2469, 0.7428, 0.8771], ["H", "2i", 0.2065, 0.279, 0.5023], ["H", "2i", 0.2229, 0.8541, 0.5644], ["H", "2i", 0.2656, 0.0493, 0.4639], ["H", "2i", 0.3798, 0.7954, 0.6703], ["H", "2i", 0.3912, 0.9376, 0.8793], ["H", "2i", 0.4565, 0.91, 0.4242], ["H", "2i", 0.5179, 0.0621, 0.8942], ["C", "2i", 0.159, 0.5574, 0.265], ["P", "2i", 0.1351, 0.7515, 0.1807], ["P", "2i", 0.3021, 0.401, 0.1889], ["O", "2i", 0.0463, 0.232, 0.9063], ["O", "2i", 0.0395, 0.8547, 0.2644], ["O", "2i", 0.1432, 0.8434, 0.8852], ["O", "2i", 0.1216, 0.421, 0.0998], ["O", "2i", 0.2133, 0.8154, 0.6454], ["O", "2i", 0.2402, 0.1771, 0.5443], ["O", "2i", 0.2802, 0.9641, 0.4265], ["O", "2i", 0.3218, 0.2561, 0.2751], ["O", "2i", 0.3917, 0.759, 0.1272], ["O", "2i", 0.4463, 0.5789, 0.8639], ["O", "2i", 0.4498, 0.0411, 0.1166], ["Cl", "2i", 0.1509, 0.4579, 0.6873], ["Cl", "2i", 0.3171, 0.5311, 0.3886]], "relaxed_in": "r²SCAN+rVV10", "starting_structure": "a measured one from the Crystallography Open Database"}, "ground_state": {"method": "r²SCAN+rVV10", "program": "dft", "energy_above_hull_meV_per_atom": 144, "magnetic_order": "none"}, "notes_on_the_results": {"notes": ["Every transition is moved up by 1.28 eV, which makes the least direct gap 5.81 eV, as in HSE06. The band gap in HSE06 is 5.64 eV, and without phonons nothing is absorbed between the two.", "The transition across r²SCAN+rVV10's least direct gap, at Γ, is weak: its Kane energy 2|p|²/m is 0.02 eV, as a mean over polarisations. That is summed over the 2 transitions within about 0.03 eV of the lowest. The first transition at that point whose mean Kane energy is 1 eV or more lies 1.24 eV higher.", "Direct absorption that is under 1 per μm, but can still matter in a thick piece, begins at the least direct gap of 5.81 eV.", "Some polarisation reaches 1 per μm at 6.02 eV, and each has done so by 6.15 eV. But they don't all reach it at once until 6.34 eV.", "Up to 13 eV, the mean ε₂, smoothed by 0.1 eV, has peaks of 1.8 at 8.0 eV and 3.4 at 11.2 eV.", "The onsets share the error of HSE06's gap. In our tests on crystals other than halides to which it gave 4 to 6 eV, HSE06 missed 14 measured band gaps by 0.4 eV on average, nearly always too narrow, and 28 edges of absorption by as much, either way."]}, "run_times": {"this_property": ["HSE06 single point with band energies (56 atoms, 12 k-points, bands at 6 k-points): 38 s on 32 vCPUs (AMD EPYC).", "r²SCAN+rVV10 single point with independent-particle optics (56 atoms, 30 k-points, 286 bands, k·p interpolation between the k-points): 64 s on 16 vCPUs (AMD EPYC).", "r²SCAN+rVV10 single point with independent-particle optics (56 atoms, 30 k-points, 1 k-point for the optics, 94 empty bands): 45 s on 16 vCPUs (AMD EPYC).", "Together these used 49 vCPU-minutes."]}}